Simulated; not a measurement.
{"formula": "K3Cu2PdBr9", "space_group": "P-3m1", "property": "plasma frequency and Fermi velocity", "method": {"name": "r²SCAN+U+rVV10 (U = 3 eV on Cu)", "program": "The DFT code and BoltzTraP2 26.3.1", "known_error": "In our tests on 28 metals, its plasma frequencies missed the measured ones by 13% in the median and were mostly too high, most of all in the magnets Fe and FeSn, at 1.7 and 2.6 times the measured."}, "notes": ["BoltzTraP2 interpolated the bands from 181 irreducible k-points. The sums over the Fermi surface are at 300 K, without spin–orbit coupling. The plasma frequency is Drude's, unscreened. All electrons are taken to have one mean free path λ, which isn't calculated. Correlations that make electrons heavier are left out."], "caution": "The crystal's structure or ground state is in some doubt; see the notes after the results.", "structure": {"cell": {"a": 7.244, "c": 8.811}, "sites": [["K", "1a", 0, 0, 0], ["K", "2d", "1/3", "2/3", 0.3236], ["Cu", "2d", "1/3", "2/3", 0.8404], ["Pd", "1b", 0, 0, 0.5], ["Br", "3e", 0.5, 0, 0], ["Br", "6i", 0.1659, 0.8341, 0.6658]], "relaxed_in": "r²SCAN+U+rVV10 (U = 3 eV on Cu)", "starting_structure": "a calculated one from the Alexandria database"}, "values": {"plasma_frequency_eV": 1.8, "rms_fermi_velocity_1e5_m_per_s": 3.55, "resistivity_times_mean_free_path_1e-16_ohm_m2": 56.5, "lowest_plasma_frequency_eV": 1.78, "highest_plasma_frequency_eV": 1.82, "resistivity_times_mean_free_path_along_best_axis_1e-16_ohm_m2": 53.6, "resistivity_times_mean_free_path_along_worst_axis_1e-16_ohm_m2": 58.1}, "ground_state": {"method": "r²SCAN+U+rVV10", "program": "dft", "energy_above_hull_meV_per_atom": 26, "magnetic_order": "none"}, "notes_on_the_results": {"notes": ["The plasma frequency is 1.78 eV in the ab plane and 1.82 along c, with a root mean square of 1.80. On their own k-mesh, these sums have 0.26 states per eV and atom at the Fermi level.", "The resistivity times λ is 58.1 × 10⁻¹⁶ Ω m² in the ab plane and 53.6 along c, with a harmonic mean of 56.5.", "The remaining notes are on the crystal's structure and ground state.", "The crystal comes out as a metal with its U, which suits insulators: a U favours moments, and an order of charges or orbitals that would open a gap can be missed."]}, "run_times": {"this_property": ["r²SCAN+U+rVV10 single point with band energies, 5 runs (15 atoms, 288 k-points): from 15 s (bands at 31 k-points) to 81 s (bands at 320 k-points) on 16 vCPUs (Intel Xeon), summing to 3.0 min.", "BoltzTraP2, band interpolation and Boltzmann transport, 3 runs (15 atoms, 4 bands): from 2 s (31 irreducible k-points) to 2 s (181 irreducible k-points) on 4 vCPUs (Intel Xeon), summing to 6 s.", "Together these used 49 vCPU-minutes."]}}